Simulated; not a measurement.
{"formula": "Ca5Pt2Sb", "space_group": "I4/mcm", "property": "orbital make-up of the electronic states", "method": {"name": "r²SCAN, with Löwdin's projections of the states", "program": "our DFT code", "known_error": "In our tests on 61 crystals, our DFT code and VASP agreed within 0.05 eV on a centre and 1 point on a share nine times in ten, but another choice of orbitals often changes a share by 10 to 60% of itself, and typically moves a centre by 0.1 eV, or by 0.3 for an early metal's d and 0.7 for a metal's p."}, "notes": ["Our DFT code projects the states on free atoms' orbitals, made orthogonal by Löwdin's method, and our own script averages over energy, so counts and shares are approximate.", "A shell's centre is the mean energy of the middle 80% of its filled states, over all its element's atoms, and its marks are the means around their 10% and 90% points. Its count includes its share of the bonds, so a formally empty shell has one too.", "Energies are from the Fermi level, and states are counted down to −12 eV, or −17 for Sb 5s and Sb 5p. A shell may have gaps between its marks, so its centre is a mean and needn't be a level. Weight in a distant band can pull a mark far out, and the centre too.", "Densities of states are of both spins, and are converged to about 5%, except beside narrow peaks and in dips. Those at the Fermi level are averaged over about 0.1 eV, so beside a steep edge they take in its tail.", "The empty d shell of Ca is projected on for the shares, and not for the counts.", "The d shell of Ca is wide enough to take in part of the neighbours' states, so its weight at the Fermi level can be too high.", "These states are calculated without spin–orbit coupling, which would split Pt 5d and Sb 5p."], "caution": "Some of these results are doubtful; see the notes after them.", "values": {"filled_shells": {"Pt 5d": {"electrons_per_atom": 9.5, "centre_eV": -3.08, "lower_mark_eV": -3.9, "upper_mark_eV": -2.1}, "Sb 5s": {"electrons_per_atom": 1.8, "centre_eV": -9.45, "lower_mark_eV": -9.5, "upper_mark_eV": -7.3}, "Sb 5p": {"electrons_per_atom": 4.9, "centre_eV": -2.59, "lower_mark_eV": -3.6, "upper_mark_eV": -1.5}}, "states_at_the_fermi_level_per_eV_per_atom": 0.55, "mean_states_per_eV_per_atom_in_ranges_from_the_fermi_level": {"−1.5 to 0 eV": 0.25, "−0.3 to 0 eV": 0.6, "0 to 0.3 eV": 0.42, "0 to 1.5 eV": 0.72}, "shares_at_the_fermi_level_percent": {"Ca 3d": 42, "Sb 5p": 10, "Pt 5d": 7, "the rest": 41}, "states_at_the_fermi_level_per_eV_per_atom_of_its_element": {"Ca 3d": 0.37, "Pt 5d": 0.15, "Sb 5s": 0.018, "Sb 5p": 0.43}}, "structure": {"cell": {"a": 7.78, "c": 14.546}, "sites": [["Ca", "4c", 0, 0, 0], ["Ca", "16l", 0.1716, 0.6716, 0.134], ["Pt", "8h", 0.3764, 0.8764, 0], ["Sb", "4a", 0, 0, 0.25]], "relaxed_in": "r²SCAN", "starting_structure": "a calculated one, made by putting other elements into a structure from the Materials Project or the Crystallography Open Database and relaxing it with the learned potential PET-OMat"}, "ground_state": {"method": "r²SCAN", "program": "our DFT code", "energy_above_hull_meV_per_atom": 12, "magnetic_order": "none"}, "notes_on_the_results": {"notes": ["Within 1.5 eV of the Fermi level the density of states, per eV and atom and averaged over about 0.1 eV, is highest (0.99) at +1.20 eV. Within 1.5 eV of the Fermi level it is lowest (0.011) at −1.30 eV.", "The rest of the states lies in shells that aren't named, such as most elements' outer s, or in no orbital, as between the atoms. At the Fermi level it is so large that the named shells are a poor description. Most metals' empty p shells aren't projected on, so their neighbours' counts and shares take in part of that weight."]}, "run_times": {"this_property": ["Our DFT code, r²SCAN single point with density of states, 2 runs (16 atoms, 5×5×5 k-mesh, 10×10×10 k-mesh for the density of states): 37 to 41 s each on 16 vCPUs (AMD EPYC).", "Of these, the runs added for the analysis of the shells (methods run: r²SCAN) used 9.9 vCPU-minutes.", "Of these, the runs added for the analysis of the Fermi level (methods run: r²SCAN) used 11 vCPU-minutes.", "A calculation may also rest on runs that weren't added for it."]}}